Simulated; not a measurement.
{"formula": "EuAg2SiS4", "space_group": "I222", "property": "magnetocrystalline anisotropy and orbital moments", "method": {"name": "r²SCAN with spin–orbit coupling, in the projected form, by second variation, and then self-consistently", "program": "dft", "known_error": "On insulators of Gd and Eu in our tests, the results that passed our checks missed the measured anisotropy by up to 0.4 meV for each such atom. r²SCAN has no unique form for spins that can tilt. On 60 random magnets with small cells, in the DFT code but with older PAW data and coarser k-meshes, the spin–orbit part in its multicollinear form, which we trust less, differed from the projected form's by a median of 21%, and had the other sign for 6."}, "notes": ["These values belong to the calculated collinear order, which may well not be the real one, and another order would have others.", "A half-filled f shell has next to no orbital moment, so its own anisotropy is small. In our tests on gadolinium and on compounds of it and of europium, the results that passed our checks missed the measured anisotropy by up to 0.4 meV for each such atom in insulators, in r²SCAN, and by up to 1.8 in metals, in PBEsol. Semilocal functionals put europium's filled f levels too high, so where they come near the Fermi level the miss can be larger. In our tests on its compounds they mostly came so near that no result passed them.", "The anisotropy is for 0 K, and includes the dipolar energy. We haven't tested the orbital moments against measurements.", "The remaining notes are on the crystal's structure and ground state.", "r²SCAN can make the volume of a compound of divalent Eu 5% too small.", "r²SCAN puts europium's filled 4f states too high, so the real gap may be much wider than r²SCAN's.", "r²SCAN can choose the wrong magnetic order, or give one to a crystal that really has none."], "caution": "Some of these results are doubtful; see the notes after them.", "values": {"anisotropy_constant_MJ_per_m3": 0.36, "anisotropy_energy_meV_per_magnetic_atom": 0.39, "easy_axis": "a", "hard_axis": "c", "direction_is_clear_of_the_known_error": false, "spin_magnetisation_T": 0.47, "orbital_moments_μB": {"spins along a": {"Eu": -0.019}, "spins along b": {"Eu": -0.014}}}, "structure": {"cell": {"a": 6.78, "b": 6.811, "c": 7.491}, "sites": [["Ag", "4i", 0, 0, 0.2958], ["Eu", "2b", 0.5, 0, 0], ["Si", "2d", 0, 0.5, 0], ["S", "8k", 0.1823, 0.3159, 0.1604]], "relaxed_in": "r²SCAN", "starting_structure": "a calculated one from the Open Quantum Materials Database"}, "ground_state": {"method": "r²SCAN", "program": "dft", "energy_above_hull_meV_per_atom": 0, "magnetic_order": "ferromagnetic", "kind_of_order_is_decided_in_this_method": false}, "notes_on_the_results": {"notes": ["Spin–orbit coupling is added to the collinear state by second variation, and then self-consistently. In r²SCAN the spin moments within atomic spheres are Eu 6.90 μB. Without spin–orbit coupling, and on a rough k-mesh, the gap is about 0.7 eV. With the coupling, the narrowest in the self-consistent runs is 0.41 eV.", "The easiest direction comes out as a. Spins along b cost 0.390 meV per magnetic atom more, and along c, the hardest, 0.514. The barrier between the first two is K = 0.361 MJ/m³, to within about 0.001 from the k-points and their smearing. K is less than semilocal functionals can miss by for half-filled f shells, so which direction is easier isn't settled.", "In meV per magnetic atom, the energy along b less that along a is made of +0.368 from spin–orbit coupling in second variation, +0.022 from making it self-consistent and +0.000 from the dipolar fields between the atoms (without a sample's shape). Half the change in each element's spin–orbit energy is Ag +0.024, Eu +0.355, Si +0.000, S +0.004. That splits what two elements cause together equally between them, and would add up to the first part if second order were exact.", "Orbital moments are means over a site's atoms, projected on orthogonalised (Löwdin) atomic orbitals, in second variation, and positive where parallel to the atom's spin.", "The anisotropy field 2|K|/M would be 1.92 T and the hardness 1.43, but no field, magnetic hardness or energy product is given as a value, since K's sign isn't settled.", "The dipolar part is summed over the spin density of the run without spin–orbit coupling. It leaves out each atom's field on itself, taking an atom to be all the points that lie nearest to it. With touching spheres as the atoms, it would be −0.001 meV per magnetic atom, in place of +0.000.", "In its projected form, r²SCAN sees the spin density only along the direction that is being tested, so a tilt of the spins away from that direction has no exchange field.", "The finest k-mesh has 768 points, with a smearing of 0.05 eV. The directions are compared by their free energies at that smearing. The PAW data and the cutoff, of 462 eV, are the defaults of the DFT code.", "The remaining notes are on the crystal's structure and ground state.", "The magnetic order is undecided, since the lowest states are too close to rank with confidence."]}, "run_times": {"this_property": ["r²SCAN single point (8 atoms, 96 k-points, spin-polarised): 18 s on 8 vCPUs (Intel Xeon).", "NumPy and SciPy, dipolar sum over the spin density: 4 s on 8 vCPUs (Intel Xeon).", "r²SCAN single point with force-theorem magnetic anisotropy, continued from the converged state, 2 runs (8 atoms, 96 k-points, spin-polarised): 28 s and 98 s (768-point k-mesh for the non-self-consistent bands) on 8 vCPUs (Intel Xeon).", "r²SCAN+SOC single point, 3 runs (8 atoms, 768 k-points, non-collinear): 3.0 to 3.4 min each on 8 vCPUs (Intel Xeon), summing to 9.6 min.", "Together these used 97 vCPU-minutes."]}}